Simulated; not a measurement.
{"formula": "ScRu2Si2", "space_group": "I4/mmm", "property": "Mössbauer parameters", "of": {"nucleus": "99Ru"}, "method": {"name": "r²SCAN", "program": "dft", "known_error": "In our tests its isomer shifts missed 11 measured ones by 0.06 mm/s on average, of a range of 1.9."}, "notes": ["The parameters are for atoms at rest. Velocities are for the γ ray of 89.4 keV. The coupling is eQVzz, for the excited level's tabulated quadrupole moment Q of +231 mb (Stone, IAEA, INDC(NDS)-0833, 2021).", "The isomer shift is against Ru metal, from the density at the nucleus by a straight line that is fitted to the measured shifts of 11 sites. Four of those are complex ions, which we calculated in salts of our own choice. We haven't compared this nucleus's calculated couplings with measured ones."], "values": {"sites": {"Ru": {"isomer_shift_mm_per_s": -0.27, "quadrupole_coupling_mm_per_s": 0.58, "Vzz_1e21_V_per_m2": 7.51, "asymmetry": 0, "Vzz_axis": "along c"}}}, "structure": {"cell": {"a": 4.117, "c": 9.246}, "sites": [["Sc", "2a", 0, 0, 0], ["Ru", "4d", 0, 0.5, 0.25], ["Si", "4e", 0, 0, 0.3704]], "relaxed_in": "r²SCAN", "starting_structure": "a calculated one, made by putting other elements into a structure from the Materials Project or the Crystallography Open Database and relaxing it with the learned potential PET-OMat"}, "ground_state": {"method": "r²SCAN", "program": "dft", "energy_above_hull_meV_per_atom": 26, "magnetic_order": "none"}, "notes_on_the_results": {"notes": ["By Löwdin's projections, Ru's d orbitals hold 7.60 electrons, and dxy + dx²−y² − (dxz + dyz)/2 − dz² is −0.17, with z along the axis of Vzz. These counts move charge from anions to cations, so they compare only between sites with like neighbours, and to about 0.03 electron. A positive imbalance makes Vzz more positive, but uneven p orbitals, which aren't counted, often outweigh it.", "The remaining notes are on the crystal's structure and ground state.", "Another structure of this formula, one built by analogy in space group Pbcm, lies 12 meV per atom below the crystal."]}, "run_times": {"this_property": ["r²SCAN single point with electric field gradients, 2 runs (5 atoms): 15 s (3,087 k-points) and 20 s (4,800 k-points) on 4 vCPUs (AMD EPYC).", "r²SCAN single point (5 atoms, 1,152 k-points): 12 s on 4 vCPUs (AMD EPYC).", "Together these used 3.1 vCPU-minutes."]}}